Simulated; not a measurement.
{"formula": "Cu2GaAlSe4", "space_group": "I-42m", "property": "point defect", "of": {"defect": "interstitial H"}, "method": {"name": "r²SCAN supercell at one k-point, searched from several starting structures in PBEsol, corrected for its size, and set against HSE06's band edges", "program": "VASP 6.6.1, with our DFT code for the band edges and the permittivity, and pydefect 0.10.1 for the correction", "known_error": "Hydrogen's levels were 0.07 eV from measured ones on average in eight semiconductors; formation energies were 0.5 eV off for Schottky and Frenkel pairs, nearly all in halides, and a like calculation of neutral oxygen vacancies was 0.8 eV off."}, "notes": ["Charges from +1 to −1 were calculated, in a supercell of 48 atoms whose images lie 10.4 Å apart. There, at one mean-value k-point, away from Γ, VASP relaxed eleven defect structures with PBEsol, and then, with r²SCAN, the best at each charge that the defect held. A relaxation stops, often at its first step in the second functional, once it is predicted to gain under 4 meV more in the first or 8 meV in the second, and that gain is counted. One that runs out of steps may have up to 50 meV left. The size correction (after Kumagai and Oba) uses a static permittivity of 9.9 to 10.7 by axis.", "H₂ is taken as no richer than at 1000 K and 1 bar, and all else is at 0 K.", "Only its likeliest places were calculated, so a lower one may have been missed. Only the nearest neighbours are listed, so longer bonds may be left out.", "The remaining notes are on the crystal's structure and ground state.", "r²SCAN puts Cu's and Ag's filled d levels too high, so such a compound's gap is typically 0.6 to 1.1 eV too narrow, and can close."], "structure": {"cell": {"a": 5.542, "c": 11.294}, "sites": [["Cu", "4d", 0, 0.5, 0.25], ["Ga", "2a", 0, 0, 0], ["Al", "2b", 0, 0, 0.5], ["Se", "8i", 0.2481, 0.2481, 0.3728]], "relaxed_in": "r²SCAN", "starting_structure": "a calculated one from the Alexandria database"}, "values": {"host_band_gap_eV": 1.37, "stable_charges": [1, -1], "transition_levels": [{"charges": "+1/-1", "above_valence_band_eV": 0.77, "below_conduction_band_eV": 0.59}], "formation_energy_with_fermi_level_at_valence_band_top_eV": {"+1": 1.24, "-1": 2.78}, "formation_energy_with_fermi_level_in_mid_gap_eV": 1.92, "growth_for_these_energies": {"favours_the_defect": "most", "chemical_potentials_from_elements_at_0_K_eV": {"H": -0.71}, "in_equilibrium_with": ["H₂ gas at 1000 K and 1 bar"]}}, "ground_state": {"method": "r²SCAN", "program": "our DFT code", "energy_above_hull_meV_per_atom": 13, "magnetic_order": "none"}, "notes_on_the_results": {"notes": ["Aligned by the mean electrostatic potential, HSE06's valence-band top lies 0.63 eV below r²SCAN's, and its conduction-band bottom 0.12 eV above r²SCAN's, whose gap is 0.62 eV with the supercell's settings. Unless it is said below, a deep level stays put while those edges move, so its depth changes by that edge's shift.", "The level (+1/−1) takes more than one electron at once (negative U), and there the charge 0 lies 0.57 eV higher by a hydrogen-like estimate.", "At a charge of +1, it has 1 Se at 1.55 Å and 1 Cu at 1.79 Å. At a charge of −1, it has 1 Al at 1.73 Å and 1 Ga at 1.75 Å.", "The remaining notes are on the crystal's structure and ground state.", "Another structure of this formula, one from the Materials Project in space group I-4, lies 12 meV per atom below the crystal."]}, "run_times": {"this_property": ["Our DFT code, r²SCAN single point (8 atoms, 75 k-points): 7 s on 4 vCPUs (AMD EPYC).", "Our DFT code, HSE06 single point with band energies (8 atoms, 5×5×5 k-mesh, bands at 1 k-point): 75 s on 16 vCPUs (AMD EPYC).", "Our DFT code, r²SCAN single point with band energies (8 atoms, 147 k-points, bands at 4 k-points): 8 s on 4 vCPUs (AMD EPYC).", "Our DFT code, r²SCAN DFPT Γ-point phonons, permittivity and Born charges with their ground state (8 atoms, 245 k-points, further k-points of its own for the field's response): 2.5 min on 16 vCPUs (Intel Xeon).", "pydefect, finite-size charge corrections, 15 runs: 2 s each on 4 vCPUs (AMD EPYC), summing to 30 s.", "Its runs, timed or not, include those on the perfect crystal, and any on an element, but not those behind its hull of competing phases."]}}